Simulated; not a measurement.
{"material": "anatase TiO₂ with 2 Al for Ti and 1 O vacancy in 8 formula units, in the lowest arrangement found, as a (101) film at −2% biaxial strain", "wanted": "its permittivity, soft modes and gap, as a capacitor's dielectric", "series": ["anatase TiO₂ with 2 Al for Ti and 1 O vacancy in 8 formula units, in the lowest arrangement found, as a (hkl) film at −2% biaxial strain: the film's plane changes", "anatase TiO₂ with 2 Al for Ti and 1 O vacancy in 8 formula units, in the lowest arrangement found, as a (101) film under biaxial strain: the strain changes"], "method": "Plane-wave PAW DFT in VASP 6.6.1 (a patched build, r10), at 0 K and without spin, in a neutral periodic cell, Ti₆Al₂O₁₅. It has a cutoff of 600 eV, mostly the GW potentials, a correction for Pulay stress, and 8 k-points, moved a quarter of a step off Γ. The learned potential PET-MAD relaxed all 13 distinct arrangements of the added and missing atoms, and the film keeps the stress-free cell's. It then searched for distortions from 33 shaken starts, and PBEsol relaxed its lowest minimum. The arrangements had two searches, of which the second and longer favoured symmetric ones, and replaced the first only if PBEsol put it 3 meV per formula unit lower. Each functional relaxed the atoms and the lattice itself, and went on downhill wherever a vibration at Γ was unstable, alone or with a strain, whose stiffness was taken from the learned potential. So only distortions with this cell's period were tried. The film is a bulk cell with no surfaces, which can stretch and shear out of its plane. Its strain is counted from the stress-free cell's lattice in the same functional, with the shear that its dopants' order gives it, and is positive in tension. Force constants are by central differences: along all 66 directions in PBEsol, and along the soft and polar ones (15 in r²SCAN+rVV10 and 22 in the LDA) in the others, with PBEsol's between the rest. Optical permittivities and Born charges are by perturbation theory, which VASP doesn't have for meta-GGAs. So each permittivity that is labelled r²SCAN+rVV10 has that functional's structure and forces, but PBEsol's optical part and Born charges on that structure. For fields of 1 MV/cm, the atoms are relaxed at fixed strain under the field's forces on their zero-field Born charges, with the symmetry that the field leaves. Gaps are on a finer mesh through Γ. A hybrid's is for the r²SCAN+rVV10 structure, as PBEsol's gap there plus the hybrid's change from it on a coarse mesh. The dielectric-dependent hybrid is PBE0 with its share of exact exchange set to 1 over PBEsol's mean optical permittivity there.", "definitions": "Permittivities are relative and at fixed strain, for one domain with classical ions at 0 K, and have no part from moving walls, hopping defects or carriers. a, b and c are the conventional axes of the ideal anatase structure, as this cell deforms them. Where it shears them, values along a, b and c are along the three perpendicular directions that lie nearest to them. A mean is a third of the trace. A numerical range is for every force constant being 0.1 eV/Å² stiffer or softer, and a permittivity is given as over a value where a direction that carries a dipole is too flat to resolve. The permittivity between two fields is the change in electric displacement over the change in field, each applied to the relaxed cell. An axis's soft mode is the lowest transverse vibration that gives at least a tenth of the ions' permittivity along it, or else the one that gives most. Where several give about a tenth, a slight change in the forces can change which that is. Even with no strain, a film's plane can split equal vibrations, and so their share. A negative frequency is an imaginary one. A polar distortion is one that allows a polarisation which the ions on their ideal sites wouldn't, and may be only a dopant's off-centring. Shifts are from the nearest ideal sites, less the anions' mean shift. Their polarisation has no part from the electrons, and includes that of the atoms that move around a dopant or vacancy, which isn't ferroelectricity. Space groups hold within 0.012 Å, and coordinations are Hoppe's effective ones. A cell's framework is the bonds of the cations on Ti's sites, up to 1.3 times each one's mean length. The cell counts as its phase while it keeps most of the ideal framework's bonds, gains few others, and keeps roughly its shape, so it may be tilted, distorted, or rebuilt around a dopant.", "known_errors": ["Against measurements, where the first method is judged by marks that were set beforehand. In these checks alone, a cell with any polar distortion counts as having a 1/ε of 0, since none of the measured crystals is ferroelectric.", "1/ε of rutile, anatase, SnO₂ and GeO₂ at room temperature, in r²SCAN+rVV10, PBEsol and the LDA: 7 values are off by a mean 27%, 31% and 21%, or with signs −23%, −31% and −19% (mark 20%). That misses.", "1/ε of rutile, titanates and BaZrO₃ under 50 K, in r²SCAN+rVV10, PBEsol and the LDA: 6 values are off by a mean 32%, 49% and 31%, or with signs −27%, −49% and −2.7% (mark 20%). That misses.", "1/ε between undoped oxides or their axes, in r²SCAN+rVV10, PBEsol and the LDA: 20 changes are off by 23%, 24% and 26% of their mean size (mark 50%); the sign is right in 20, 20 and 20 of 20 (mark 80%). That passes. Scored again afterwards, with each polar cell's own permittivity: 20 changes are off by 24%, 26% and 26% of their mean size; the sign is right in 20, 19 and 20 of 20.", "1/ε with doping or alloying, in rutile, perovskites and MgO, where Al in rutile has only a sign, in r²SCAN+rVV10, PBEsol and the LDA: 7 changes are off by 132%, 122% and 136% of their mean size (mark 50%); the sign is right in 8, 5 and 7 of 10 (mark 80%). That misses. Scored again afterwards, with each polar cell's own permittivity: 7 changes are off by 62%, 72% and 63% of their mean size; the sign is right in 8, 6 and 7 of 10.", "Anatase's soft mode under strain, with no measurement on strained rutile, in r²SCAN+rVV10, PBEsol and the LDA: 3 changes are off by 113%, 121% and 62% of their mean size (mark 50%); the sign is right in 3, 3 and 3 of 3 (mark 100%). That misses.", "SrTiO₃'s permittivity between ±1 MV/cm at room temperature, from a fit that is probably extrapolated, and which of two directions in rutile a field lowers more, in r²SCAN+rVV10, PBEsol and the LDA: 1 value is off by 39%, 54% and 17%, or with signs 39%, 54% and 17% (mark 30%); the sign is right in 1, 1 and 1 of 1 (mark 100%). That misses.", "Undoped oxides' soft modes at room temperature, in r²SCAN+rVV10, PBEsol and the LDA: 11 values are off by a mean 17%, 27% and 15%, or with signs −14%, −27% and −9% (mark 15%). That misses.", "Lattice constants from rutile to RuO₂, IrO₂ and SnO₂, in r²SCAN+rVV10, PBEsol and the LDA: 6 changes are off by 10%, 17% and 16% of their mean size (mark 20%); the sign is right in 6, 6 and 6 of 6 (mark 100%). That passes.", "Undoped oxides' lattice constants at room temperature, in r²SCAN+rVV10, PBEsol and the LDA: 12 values are off by a mean 0.2%, 0.3% and 1.2%, or with signs −0.2%, −0.3% and −1.2% (mark 0.5%). That passes.", "Undoped oxides' optical permittivity, which for the first method is PBEsol's on its structure, in r²SCAN+rVV10, PBEsol and the LDA: 7 values are off by a mean 15%, 16% and 15%, or with signs 15%, 16% and 15% (mark 10%). That misses.", "Undoped oxides' gaps, mostly optical ones, in HSE06, the dielectric-dependent hybrid, r²SCAN+rVV10, PBEsol and the LDA: 18 values are off by a mean 8%, 6%, 29%, 42% and 40%, or with signs −2.6%, 3.0%, −29%, −42% and −40% (mark 10%); 11 changes are off by 38%, 20%, 38%, 48% and 43% of their mean size (mark 50%); the sign is right in 10, 11, 10, 9 and 10 of 11 (mark 80%). That passes.", "A ferroelectric cell's permittivity is that of one frozen domain. So a dopant or strain that makes it more polar can lower it here, and yet raise it at room temperature, by bringing the Curie point nearer. No such permittivity has a check against measurements.", "A finer k-mesh moved a soft mode's force constant by up to 0.1 eV/Å² in rutile, anatase and SrTiO₃, which is about 3% of a permittivity of 100, and 30% of one of 1,000. Equivalent axes can differ by as much. Four cases were repeated whole on finer meshes, which moved their gaps by under 1%.", "In the first 63 repeats in Quantum ESPRESSO, with other potentials, PBEsol's 1/ε differed by a median 3%. Soft crystals differed more: KTaO₃'s permittivity was about 330 here and 2,500 there, and BaO's 109 and 75.", "A doped cell is one arrangement, and not an average over them. So the arrangement, and the cell's shape, can decide the sign of a change, and of a trend with the share.", "The learned potential slightly favours polar forms. Of the first 135 cells that were searched again from another seed, two ended lower, by 1 and 4 meV per formula unit. "], "doubts": ["Some of these results are doubtful; see the notes after them."], "static_permittivity_along_a_b_c": {"r²SCAN+rVV10": [15.9, 21.1, 19.0], "PBEsol": [16.2, 22.3, 19.6]}, "principal_static_permittivities": {"r²SCAN+rVV10": [14.6, 18.8, 22.6], "PBEsol": [14.7, 20.0, 23.4]}, "optical_permittivity_along_a_b_c": {"PBEsol on the r²SCAN+rVV10 structure": [5.53, 5.61, 5.65], "PBEsol": [5.47, 5.54, 5.6]}, "normal to the film": {"static_permittivity's_numerical_range": {"r²SCAN+rVV10": [17.6], "PBEsol": [17.0, 17.3]}, "energy_stored_in_each_field_J_per_cm3": {"r²SCAN+rVV10": [0.7, 0.7], "PBEsol": [0.72, 0.72]}}, "soft_mode_along_a_b_c_per_cm": {"r²SCAN+rVV10": [364, 132, 333], "PBEsol": [564, 76, 76]}, "its_share_of_the_ions'_permittivity": {"r²SCAN+rVV10": [0.12, 0.12, 0.34], "PBEsol": [0.22, 0.2, 0.15]}, "the_cell's_lowest_and_highest_optical_vibration_per_cm": {"PBEsol": [56, 935]}, "gap_eV": {"r²SCAN+rVV10": 3.15, "PBEsol": 2.74, "HSE06": 4.38, "dielectric-dependent hybrid": 4.44}, "dielectric-dependent_hybrid's_share_of_exact_exchange": 0.179, "space_group": {"r²SCAN+rVV10": "P-1", "PBEsol": "P-1", "LDA": "P1, whose arrangement is itself polar"}, "a_b_c_A": {"r²SCAN+rVV10": [3.413, 3.55, 10.46], "PBEsol": [3.431, 3.573, 10.399]}, "angles_deg": {"r²SCAN+rVV10": [77.3, 87.0, 89.0], "PBEsol": [77.6, 87.1, 88.9]}, "volume_per_formula_unit_A3": {"r²SCAN+rVV10": 30.87, "PBEsol": 31.09}, "as_a_film": {"normal_along_a_b_c": [0.95, -0.04, 0.3], "mean_stress_in_the_plane_GPa": {"r²SCAN+rVV10": 0.6, "PBEsol": 0.1}}, "what_explains_them_in_r²SCAN+rVV10": {"by_element": {"Al": {"mean_bond_A": 1.821, "shortest_bond_A": 1.779, "coordination": 4.7, "largest_shift_A": 0.27, "mean_PBEsol_born_charge_along_a_b_c_e": [3.4, 2.8, 3.64]}, "Ti": {"mean_bond_A": 1.93, "shortest_bond_A": 1.782, "coordination": 5.3, "largest_shift_A": 0.49, "mean_PBEsol_born_charge_along_a_b_c_e": [5.11, 5.21, 5.0]}, "O": {"largest_shift_A": 1.28, "mean_PBEsol_born_charge_along_a_b_c_e": [-2.5, -2.46, -2.49]}}, "framework's_bonds": {"ideal": 45, "lost": 1, "new": 2}, "cations_on_the_sites_beside_each_anion_vacancy": ["Al Ti Ti"], "valence_edge": {"over_the_mean_potential_at_the_oxygen_cores_eV": 122.22, "elements'_shares": {"O": 0.96}}, "conduction_edge": {"over_the_mean_potential_at_the_oxygen_cores_eV": 125.37, "elements'_shares": {"Ti": 0.97}}}, "changes": {"from": "anatase TiO₂ with 2 Al for Ti and 1 O vacancy in 8 formula units, in the lowest arrangement found, as a (101) film at 0% biaxial strain", "1000 over the static permittivity normal to the film": {"r²SCAN+rVV10": -5.5, "PBEsol": -5.7, "methods_agree_on_the_sign": "yes"}, "1000 over the mean static permittivity": {"r²SCAN+rVV10": -0.7, "PBEsol": 0.2, "methods_agree_on_the_sign": "too close to tell"}, "the permittivity between fields of ±1 MV/cm normal to the film": {"r²SCAN+rVV10": 1.4, "PBEsol": 1.5, "methods_agree_on_the_sign": "too close to tell"}, "the gap, in eV": {"r²SCAN+rVV10": -0.02, "PBEsol": -0.03, "HSE06": -0.04, "dielectric-dependent hybrid": -0.04, "methods_agree_on_the_sign": "too close to tell"}}, "r²SCAN+rVV10_structure": {"cell_A": [[3.379, 3.578, 0.662], [3.427, -3.475, -0.162], [0.237, -1.107, -10.399]], "fractional_positions": {"Al": "0.0011 0.5295 0.5025; 0.7597 0.7096 0.2403", "Ti": "0.5801 0.9482 0.5173; 0.1808 0.2910 0.2255; 0.0052 0.9268 0.9977; 0.2469 0.8096 0.7457; 0.7556 0.3123 0.7451; 0.5139 0.4295 0.9971", "O": "0.0159 0.4732 0.3330; 0.9061 0.6591 0.6633; 0.0716 0.1053 0.8173; 0.3804 0.1196 0.3714; 0.3016 0.1390 0.0693; 0.4593 0.1001 0.6735; 0.9032 0.0222 0.1737; 0.3265 0.6707 0.5714; 0.1957 0.6551 0.9220; 0.5652 0.5840 0.8208; 0.8577 0.2170 0.5691; 0.8548 0.5800 0.0795; 0.7450 0.7660 0.4098; 0.6892 0.1338 0.9255; 0.4343 0.5684 0.1714"}}, "notes_on_the_results": {"doubts": ["The anatase cell may be better seen as another phase, since in r²SCAN+rVV10 4 of its Ti's octahedra have twisted into trigonal prisms.", "The anatase cell is partly rebuilt, since its framework has 2 bonds that the ideal phase lacks.", "The functionals end in different space groups, which adds to their differences.", "The dopants have one of several orientations to the film, the same at every strain. In the stress-free cell, PBEsol's permittivity is 15.6 normal to this plane, and 15.6 to 23.4 over the planes that are equivalent without dopants or distortions."]}, "run_times": ["a search with the learned potential PET-MAD, 2 runs (23 atoms): 76 to 185 s each on 16 vCPUs (AMD EPYC).", "a search with the learned potential PET-MAD (23 atoms): 278 s on 32 vCPUs (AMD EPYC).", "PBEsol relaxation in VASP, 7 runs (23 atoms): 87 to 227 s each on 16 vCPUs (AMD EPYC, Intel Xeon).", "PBEsol forces on displaced atoms in VASP, 6 runs (23 atoms): 704 to 1,086 s each on 16 vCPUs (AMD EPYC).", "r²SCAN+rVV10 relaxation in VASP, 2 runs (23 atoms): 479 to 713 s each on 16 vCPUs (AMD EPYC).", "PBEsol permittivity and Born charges by perturbation theory in VASP, 3 runs (23 atoms): 420 to 685 s each on 16 vCPUs (AMD EPYC).", "r²SCAN+rVV10 forces on displaced atoms in VASP, 7 runs (23 atoms): 362 to 1,010 s each on 16 vCPUs (AMD EPYC, Intel Xeon).", "r²SCAN+rVV10 relaxation under constant forces in VASP (23 atoms): 963 s on 16 vCPUs (AMD EPYC).", "r²SCAN+rVV10 levels on a fine mesh in VASP (23 atoms): 352 s on 16 vCPUs (AMD EPYC).", "PBEsol relaxation under constant forces in VASP (23 atoms): 159 s on 16 vCPUs (AMD EPYC).", "PBEsol levels on a fine mesh in VASP, 3 runs (23 atoms): 126 to 274 s each on 16 vCPUs (AMD EPYC).", "LDA relaxation in VASP, 3 runs (23 atoms): 195 to 342 s each on 16 vCPUs (AMD EPYC).", "LDA forces on displaced atoms in VASP, 8 runs (23 atoms): 70 to 466 s each on 16 vCPUs (AMD EPYC, Intel Xeon).", "LDA permittivity and Born charges by perturbation theory in VASP (23 atoms): 354 s on 16 vCPUs (AMD EPYC).", "LDA relaxation under constant forces in VASP, 2 runs (23 atoms): 150 to 180 s each on 16 vCPUs (AMD EPYC, Intel Xeon).", "LDA levels on a fine mesh in VASP (23 atoms): 249 s on 16 vCPUs (AMD EPYC).", "HSE06 single point in VASP, 2 runs (23 atoms): 549 to 661 s each on 32 vCPUs (AMD EPYC, Intel Xeon).", "dielectric-dependent hybrid single point in VASP (23 atoms): 480 s on 32 vCPUs (AMD EPYC)."]}